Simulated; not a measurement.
{"formula": "TiPdZn6", "space_group": "P4/mmm", "property": "relaxed structure and formation energy", "method": {"name": "r²SCAN", "program": "dft", "known_error": "On alloys and other crystals with few anions or none in our tests, it missed measured formation enthalpies by 0.05 eV per atom and volumes by 1.5% on average. Its competing phases and elements may have used one too. Put on one zero, their energies agreed within 0.13 meV per atom in nine of ten, but about one magnetic run in fifty ended in another state."}, "notes": ["A learned potential took the relaxation's first steps, and DFT finished it. No distortion of lower symmetry was looked for, except any that an order of spins or orbitals brings, so the crystal may be unstable against one.", "The hull is built from a list of measured and predicted phases of these elements, in the same method. Most of those were relaxed by a learned potential and then loosely by DFT, which in a few left the potential's cell as it was.", "In our tests the cohesive energies of 22 transition metals missed by 0.4 eV per atom on average, and a compound carries its elements' errors in proportion.", "The states at the Fermi level are averaged over about 0.1 eV.", "A label such as Zn1 counts that element's sites, in the structure's order.", "The formation energy is relative to ω-Ti (lower in r²SCAN than its usual form), fcc Pd (ferromagnetic in r²SCAN, unlike the real metal; the moments lower that metal by about 10 meV per Pd atom) and hcp Zn.", "Our list of phases has no other structure of this formula, so none was compared."], "structure": {"cell": {"a": 3.958, "c": 7.242}, "sites": [["Ti", "1a", 0, 0, 0], ["Pd", "1b", 0, 0, 0.5], ["Zn", "1c", 0.5, 0.5, 0], ["Zn", "1d", 0.5, 0.5, 0.5], ["Zn", "4i", 0, 0.5, 0.2538]], "relaxed_in": "r²SCAN", "before_relaxation": {"source": "a calculated one from the Alexandria database", "space_group": "P4/mmm", "cell": {"a": 3.995, "c": 7.379}, "sites": [["Ti", "1a", 0, 0, 0], ["Pd", "1b", 0, 0, 0.5], ["Zn", "1c", 0.5, 0.5, 0], ["Zn", "1d", 0.5, 0.5, 0.5], ["Zn", "4i", 0, 0.5, 0.2528]]}}, "values": {"formation_energy_eV_per_atom": -0.297, "energy_above_hull_meV_per_atom": 9, "cohesive_energy_eV_per_atom": 2.5, "band_gap_eV": 0.0, "states_at_fermi_level_per_eV_per_atom": 0.29, "unenhanced_sommerfeld_coefficient_mJ_per_K2_per_mol_of_atoms": 0.68, "density_g_per_cm3": 8.0, "volume_Å3_per_atom": 14.18, "magnetic_order": "none", "dimensions_of_bonding": 3, "is_polar": false, "nearest_neighbours_Å": {"Pd–Zn": 2.66, "Zn–Zn": 2.66, "Ti–Zn": 2.7}, "neighbours": {"Ti": "12 Zn (8 at 2.70 and 4 at 2.80 Å) [cuboctahedron]", "Pd": "12 Zn (8 at 2.66 and 4 at 2.80 Å) [cuboctahedron]", "Zn1": "8 Zn at 2.70 Å and 4 Ti at 2.80 Å [cuboctahedron]", "Zn2": "8 Zn at 2.66 Å and 4 Pd at 2.80 Å [cuboctahedron]", "Zn3": "2 Pd at 2.66 Å, 8 Zn (2 at 2.66, 2 at 2.70 and 4 at 2.80 Å) and 2 Ti at 2.70 Å [cuboctahedron]"}, "shortest_distances_of_other_pairs_Å": {"Ti–Pd": 3.62, "Ti–Ti": 3.96, "Pd–Pd": 3.96}, "lowest_mixture_of_other_formulas": [{"formula": "TiZn2", "space_group": "P6_3/mmc", "share_of_atoms": 0.375, "formation_energy_eV_per_atom": -0.29, "structure_is_from": "the Materials Project"}, {"formula": "Pd2Zn11", "space_group": "I-43m", "share_of_atoms": 0.325, "formation_energy_eV_per_atom": -0.261, "structure_is_by_analogy": true}, {"formula": "PdZn3", "space_group": "I4/mmm", "share_of_atoms": 0.3, "formation_energy_eV_per_atom": -0.376, "structure_is_from": "the Materials Project"}], "energy_above_that_mixture_meV_per_atom": 9}, "notes_on_the_results": {"notes": ["The relaxed crystal is itself among the listed phases, one from Alexandria.", "No lower state came from starting with parallel or opposed spins."]}, "run_times": {"relaxation_and_ground_state": ["The learned potential PET-MAD, first guess at the structure, which DFT may not use (8 atoms): 15 s on 4 vCPUs (Intel Xeon).", "r²SCAN single point, 12 runs: from 7 s (8 atoms, 384 k-points, light settings) to 27 s (16 atoms, 150 k-points, spin-polarised, light settings) on 4 vCPUs (AMD EPYC), summing to 3.0 min.", "r²SCAN single point (16 atoms, 192 k-points, spin-polarised, light settings): 22 s on 16 vCPUs (AMD EPYC).", "r²SCAN relaxation (8 atoms, 384 k-points, 5 steps): 20 s on 4 vCPUs (AMD EPYC).", "r²SCAN relaxation (8 atoms, 810 k-points, 4 steps): 9 s on 16 vCPUs (AMD EPYC).", "r²SCAN single point with band energies (8 atoms, 384 k-points, bands at 175 k-points): 17 s on 4 vCPUs (AMD EPYC).", "Together these used 24 vCPU-minutes."]}}